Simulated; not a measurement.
{"formula": "YPtSb", "space_group": "F-43m", "property": "point defect", "of": {"defect": "Se on Sb's site"}, "method": {"name": "r²SCAN supercell at one k-point, searched from several starting structures in PBEsol, corrected for its size, and set against HSE06's band edges", "program": "VASP 6.6.1, with our DFT code for the band edges and the permittivity, and pydefect 0.10.1 for the correction", "known_error": "Twenty donors' levels were 0.15 eV from measured ones on average, but the seven deeper than 0.1 eV were 0.4 off and the worst 1.4; formation energies were 0.5 eV off for Schottky and Frenkel pairs, nearly all in halides, and a like calculation of neutral oxygen vacancies was 0.8 eV off."}, "notes": ["Charges from +1 to −1 were calculated, in a supercell of 48 atoms whose images lie 11.4 Å apart. There, at one mean-value k-point, away from Γ, VASP relaxed nine defect structures with PBEsol, and then, with r²SCAN, the best at each charge that the defect held. A relaxation stops, often at its first step in the second functional, once it is predicted to gain under 4 meV more in the first or 8 meV in the second, and that gain is counted. One that runs out of steps may have up to 50 meV left. The size correction (after Kumagai and Oba) uses a static permittivity of 19.3. Across a direct gap of only 0.46 eV that permittivity may be too large, and so the correction too small.", "Only the nearest neighbours are listed, so longer bonds may be left out.", "The remaining notes are on the crystal's structure and ground state.", "The ground state's two gaps alone don't show whether spin–orbit coupling has inverted the bands.", "With spin–orbit coupling a gap in r²SCAN is usually too narrow, unless the bands are inverted, so it needn't be nearer the real one than the gap without."], "caution": "Some of these results are doubtful; see the notes after them.", "structure": {"cell": {"a": 6.585}, "sites": [["Y", "4a", 0, 0, 0], ["Pt", "4c", 0.25, 0.25, 0.25], ["Sb", "4b", 0.5, 0.5, 0.5]], "relaxed_in": "r²SCAN", "starting_structure": "a measured one from the Crystallography Open Database"}, "values": {"host_band_gap_eV": 0.79, "stable_charges": [1, 0], "further_charges_may_be_stable": true, "transition_levels": [{"charges": "+1/0", "above_valence_band_eV": 0.79, "below_conduction_band_eV": 0.0, "kind": "shallow donor"}], "formation_energy_with_fermi_level_at_valence_band_top_eV": {"+1": 1.25, "0": 2.04}, "formation_energy_with_fermi_level_in_mid_gap_eV": 1.65, "growth_for_these_energies": {"favours_the_defect": "most", "chemical_potentials_from_elements_at_0_K_eV": {"Se": -1.6, "Sb": -0.6}, "in_equilibrium_with": ["solid YPt₃ from the Materials Project", "solid Y₂Se₃ from the Materials Project"]}}, "ground_state": {"method": "r²SCAN", "program": "our DFT code", "energy_above_hull_meV_per_atom": 0, "magnetic_order": "none"}, "notes_on_the_results": {"notes": ["Aligned by the mean electrostatic potential, HSE06's valence-band top lies 0.14 eV below r²SCAN's, and its conduction-band bottom 0.21 eV above r²SCAN's, whose gap is 0.44 eV with the supercell's settings. These values leave out spin–orbit coupling, which narrows the ground state's gap by 0.21 eV. Unless it is said below, a deep level stays put while those edges move, so its depth changes by that edge's shift.", "The level (+1/0) is shallow: no deeper state of its electron was found by a search that began in PBEsol, and a hydrogen-like model with a calculated band mass of 0.099 free-electron masses binds it by under 0.01 eV.", "At a charge of +1, it has 4 Pt at 2.99 Å and 6 Y at 3.25 Å, where Sb had 4 Pt at 2.85 Å and 6 Y at 3.29 Å.", "This method can miss carriers that trap themselves on low-spin Co in its oxides, so it may miss one on Pt here, and a shallow level may in truth be deep. At a charge of −1 the extra electrons spread widely from each of the search's usual starting structures that settled in PBEsol, whose conduction band lies too low. So four distorted starting structures were relaxed again at a k-point where that band lies 0.43 eV higher. The lowest structure that kept those electrons localised gave no such state back at the usual k-point, with its atoms held. A DX centre isn't ruled out.", "With the Fermi level at the valence-band top, the formation energy is 3.10 eV at a charge of −1. By these runs that charge is never stable, and in a larger cell the defect may not keep it.", "The remaining notes are on the crystal's structure and ground state.", "Without spin–orbit coupling, a narrow gap in r²SCAN of a compound of Sb, Te, Hg or Tl can be too wide as well as too narrow."]}, "run_times": {"this_property": ["Our DFT code, r²SCAN single point (3 atoms, 5×5×5 k-mesh): 6 s on 4 vCPUs (AMD EPYC).", "Our DFT code, HSE06 single point (3 atoms, 6×6×6 k-mesh): 9 s on 16 vCPUs (AMD EPYC).", "Our DFT code, r²SCAN single point with band energies (3 atoms, 7×7×7 k-mesh, bands at 4 k-points): 5 s on 4 vCPUs (AMD EPYC).", "Our DFT code, r²SCAN DFPT Γ-point phonons, permittivity and Born charges with their ground state (3 atoms, 8×8×8 k-mesh, further k-points of its own for the field's response): 38 s on 4 vCPUs (AMD EPYC).", "pydefect, finite-size charge corrections, 9 runs: 2 to 3 s each on 4 vCPUs, summing to 20 s.", "Its runs, timed or not, include those on the perfect crystal, and any on an element, but not those behind its hull of competing phases."]}}